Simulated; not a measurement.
{"material": "amorphous SiO₂/largely crystalline HfO₂ with an oxide layer of Yb", "family": "dipole layers between amorphous silica and largely crystalline hafnia", "design": {"dopant": "Yb", "codopant": null, "share": 50}, "added_cations_1e14_per_cm2": {"Yb": 7.26}, "method": "Learned potentials made this structure. NEP89 quenched the two films, and PET-MAD relaxed them, and then, with every mass set to 25 u, melted the middle of the stack at 5000 K, held it at 3200 K for 4.5 ps, cooled it to 1400 K in 9 ps and then to 100 K, and relaxed it. r²SCAN in VASP at 420 eV (PAW, Γ point, dipole correction) then relaxed it for up to 12 steps, towards 0.12 eV/Å. Atoms tagged 0 stayed where the potentials put them, and those tagged 2 moved as one body. A threshold shift is the vacuum step of a blank, which is the same stack with a layer of HfO₂, less this stack's. The learned potential is poor for open 4f shells, so it melted Lu in place of Yb, and only the DFT relaxation tells the two apart. There Yb is trivalent, with its 4f electrons held in the core, so their levels are left out of the gap. Our DFT code has no PAW file of Eu, Gd or Yb with 4f in the core, so VASP calculated these cells. The undoped ones are our DFT code's.", "check_against_measurements": "This method missed its check: for six elements, differences between mean shifts were 0.32 V off, where 0.25 was allowed and predicting no change gives 0.44. That supports a large change's direction, and not its size. The other quantities are unchecked. No measured shift was compared for Yb.", "limits": "There is no silicon channel, gate metal or fixed charge, and the layer was put at the interface by hand. The potentials have no explicit long-range electrostatics. PET-MAD's energies favour large dipoles more than r²SCAN's do, so it probably exaggerates differences between layers. The slab's free faces can set its gap. The melt's height is fixed by an assumed volume for each oxide, which the added thickness mostly repeats.", "note": "This is one small glass. Its step scatters from glass to glass by 0.6 to 1.2 V, depending on the layer, so only the mean of many is a prediction. A state's shares are of its weight inside VASP's PAW spheres, and another division would give other shares.", "zero_of_the_shifts": "The blank only adds HfO₂ to HfO₂, which should shift nothing, yet its vacuum step lies 0.26 ± 0.05 V from that of the stack with no layer, for an unknown cause. So the zero of these shifts is unsure by about that much, and those from the blank were mostly more negative than the measured ones.", "threshold_shift_of_all_cells_V": {"mean": -0.272, "standard_error": 0.088, "cells": 127, "mean_from_the_stack_with_no_layer": -0.004}, "r2SCAN": {"vacuum_step_hafnia_less_silica_eV": -1.384, "slab_gap_eV": 4.341, "highest_filled_state_shares": {"Si": 0.0, "O": 0.86, "Hf": 0.05, "Yb": 0.09}, "lowest_empty_state_shares": {"Si": 0.0, "O": 0.14, "Hf": 0.85, "Yb": 0.01}, "threshold_shift_V": -0.125, "largest_force_left_eV_per_angstrom": 0.929, "dopants": {"Yb": {"effective_coordination_number": 5.39, "oxygen_bond_angstrom": 2.208, "share_of_its_oxygens_on_Si": 0.31, "share_of_its_oxygens_on_Hf": 0.69}}, "Si_O_Si_bridges": 43, "oxygens_on_one_Si": 11, "O_O_bonds": 0}, "structure_from_the_learned_potentials": {"cell_angstrom": [10.5, 10.5, 29.0], "elements": "Si O O O O O O Si O Si O O Si O Si Si O O O O O O O Si O Si Si Si O Si O O Si O Si O O O Si Si O O O O O O Si Si O O O O O O Si Si O O O O O Si Si O O O O Si O Si O Si O Hf Hf O Hf Hf Hf O O Hf Hf O O Hf Hf O Hf O O O O O O O Hf O Hf Hf O O O Hf O O O O O O Hf O O Hf O O O Hf O O O Hf O O O Hf O Hf O O O O O O O Hf Hf O Hf Hf O O O O Yb Yb Yb Yb O O O O O Yb O Yb O O O O O O Yb Yb", "tags": "00010101010100010110011010101001110000010110100111100011001011001011111012222121222122121121212221111221221122111111122222211221112121211221211111111111111111111111", "positions_angstrom": [[4.192, 7.309, 6.288], [10.113, 2.678, 6.964], [5.676, 0.878, 5.166], [3.51, 5.156, 15.251], [7.445, 2.252, 6.671], [4.022, 7.893, 12.126], [2.158, 2.069, 6.442], [5.193, 9.006, 11.692], [2.629, 6.923, 6.06], [1.83, 1.77, 12.683], [1.363, 6.406, 8.388], [2.108, 6.739, 10.844], [7.486, 5.762, 8.622], [6.693, 7.176, 8.509], [5.198, 10.013, 5.985], [8.525, 1.308, 10.482], [8.448, 8.192, 6.421], [7.697, 5.322, 10.136], [8.498, 7.844, 10.917], [10.499, 6.681, 6.02], [5.989, 3.708, 5.298], [3.546, 3.212, 10.357], [0.178, 8.366, 9.69], [3.377, 1.341, 7.238], [1.97, 0.601, 13.736], [1.363, 6.176, 6.76], [9.59, 2.548, 13.129], [5.959, 2.256, 6.048], [6.95, 1.111, 10.804], [1.162, 3.162, 7.124], [6.44, 9.789, 7.006], [8.172, 5.852, 12.55], [0.835, 6.859, 9.848], [9.364, 10.44, 10.844], [8.837, 1.728, 7.268], [5.156, 6.067, 5.928], [8.263, 9.516, 8.824], [6.666, 4.734, 7.668], [5.213, 7.354, 9.126], [4.276, 3.132, 18.807], [4.788, 8.552, 5.381], [4.04, 0.99, 15.745], [4.599, 6.199, 10.055], [4.737, 2.256, 7.148], [8.99, 2.448, 11.587], [1.644, 3.34, 8.679], [6.424, 5.077, 6.074], [5.978, 1.285, 12.083], [6.641, 1.299, 13.53], [3.167, 2.761, 12.974], [0.862, 2.506, 16.158], [8.926, 6.031, 7.938], [8.643, 1.626, 8.876], [3.774, 10.405, 6.654], [4.018, 3.582, 11.846], [8.692, 6.215, 11.098], [4.245, 7.67, 7.885], [7.83, 5.786, 5.573], [5.331, 8.681, 10.088], [1.404, 4.589, 6.437], [3.896, 5.157, 12.201], [9.219, 9.028, 10.049], [8.938, 6.659, 6.428], [8.978, 0.225, 6.656], [5.977, 6.9, 17.857], [2.813, 1.052, 8.735], [10.212, 5.927, 10.587], [2.37, 2.277, 9.723], [1.707, 1.576, 11.04], [3.627, 6.531, 11.339], [6.443, 8.748, 12.624], [8.029, 9.513, 7.214], [3.019, 2.099, 19.35], [9.477, 1.429, 23.408], [4.229, 9.262, 22.307], [0.731, 7.823, 23.831], [5.978, 1.427, 23.408], [6.121, 0.284, 19.696], [9.477, 6.678, 23.407], [4.243, 9.842, 20.08], [2.479, 8.146, 22.014], [7.727, 9.265, 22.31], [2.479, 6.675, 23.404], [0.749, 9.603, 20.248], [0.725, 5.383, 23.773], [0.728, 4.012, 22.305], [9.382, 5.177, 16.203], [7.723, 5.385, 23.78], [2.334, 0.243, 19.605], [8.004, 1.714, 16.704], [7.729, 2.577, 23.834], [9.004, 6.769, 17.531], [5.979, 2.898, 22.018], [4.256, 4.193, 20.139], [7.73, 7.827, 23.834], [4.228, 7.824, 23.833], [7.727, 4.015, 22.308], [9.204, 9.336, 18.063], [7.615, 8.096, 18.467], [7.537, 3.144, 18.268], [0.477, 1.298, 18.911], [2.478, 2.895, 22.013], [4.226, 2.574, 23.832], [9.865, 8.376, 16.225], [7.723, 0.136, 23.783], [9.466, 0.176, 21.823], [7.933, 1.4, 19.445], [4.82, 0.139, 11.862], [0.731, 2.574, 23.832], [2.474, 0.171, 21.822], [2.375, 6.498, 16.107], [7.681, 6.73, 19.895], [2.939, 6.628, 17.986], [5.842, 5.71, 19.729], [9.485, 1.158, 13.945], [3.862, 8.118, 16.15], [3.353, 3.575, 17.493], [0.729, 9.262, 22.306], [9.477, 8.15, 22.019], [5.974, 0.175, 21.822], [0.725, 0.133, 23.775], [4.228, 4.013, 22.305], [2.475, 5.421, 21.821], [7.616, 4.194, 20.092], [2.757, 9.728, 17.941], [5.978, 6.676, 23.407], [5.972, 5.424, 21.821], [4.255, 8.293, 18.154], [9.477, 4.021, 18.18], [1.245, 7.987, 15.429], [4.229, 0.133, 23.778], [5.498, 1.947, 18.675], [5.979, 8.148, 22.019], [7.688, 9.423, 20.17], [9.466, 5.425, 21.822], [9.839, 1.28, 15.857], [9.502, 5.553, 19.674], [9.478, 2.9, 22.019], [2.478, 1.426, 23.405], [9.541, 0.086, 19.623], [4.228, 5.382, 23.777], [0.386, 10.198, 16.204], [6.053, 9.495, 18.13], [0.28, 6.974, 19.669], [5.494, 5.286, 16.265], [2.506, 9.887, 15.624], [6.115, 1.308, 15.528], [3.206, 2.955, 15.388], [8.888, 3.659, 14.117], [9.399, 6.702, 14.984], [0.802, 4.407, 20.095], [5.676, 4.254, 18.242], [7.556, 4.425, 16.569], [7.644, 7.605, 13.878], [0.669, 2.879, 13.0], [1.175, 3.246, 18.221], [5.538, 2.979, 12.021], [5.498, 3.313, 15.146], [4.38, 7.081, 19.942], [8.287, 9.078, 15.363], [6.432, 6.035, 14.55], [0.863, 5.236, 16.686], [6.899, 4.24, 13.598], [2.193, 6.286, 19.923]]}, "structure_after_r2SCAN": {"cell_angstrom": [10.5, 10.5, 29.0], "elements": "Si O O O O O O Si O Si O O Si O Si Si O O O O O O O Si O Si Si Si O Si O O Si O Si O O O Si Si O O O O O O Si Si O O O O O O Si Si O O O O O Si Si O O O O Si O Si O Si O Hf Hf O Hf Hf Hf O O Hf Hf O O Hf Hf O Hf O O O O O O O Hf O Hf Hf O O O Hf O O O O O O Hf O O Hf O O O Hf O O O Hf O O O Hf O Hf O O O O O O O Hf Hf O Hf Hf O O O O Yb Yb Yb Yb O O O O O Yb O Yb O O O O O O Yb Yb", "tags": "00010101010100010110011010101001110000010110100111100011001011001011111012222121222122121121212221111221221122111111122222211221112121211221211111111111111111111111", "positions_angstrom": [[4.192, 7.309, 6.288], [10.113, 2.678, 6.964], [5.676, 0.878, 5.166], [3.279, 4.987, 14.859], [7.445, 2.252, 6.671], [4.008, 7.853, 12.098], [2.158, 2.069, 6.442], [5.164, 8.988, 11.681], [2.629, 6.923, 6.06], [1.796, 1.644, 12.517], [1.363, 6.406, 8.388], [2.086, 6.743, 10.824], [7.486, 5.762, 8.622], [6.693, 7.176, 8.509], [5.198, 10.013, 5.985], [8.524, 1.288, 10.481], [8.448, 8.192, 6.421], [7.693, 5.279, 10.111], [8.45, 7.793, 10.901], [10.499, 6.681, 6.02], [5.989, 3.708, 5.298], [3.592, 3.126, 10.288], [0.137, 8.333, 9.686], [3.377, 1.341, 7.238], [1.868, 0.393, 13.456], [1.363, 6.176, 6.76], [9.64, 2.506, 13.109], [5.959, 2.256, 6.048], [6.954, 1.086, 10.827], [1.162, 3.162, 7.124], [6.44, 9.789, 7.006], [8.055, 5.754, 12.531], [0.799, 6.836, 9.848], [9.349, 10.414, 10.846], [8.837, 1.728, 7.268], [5.156, 6.067, 5.928], [8.263, 9.516, 8.824], [6.666, 4.734, 7.668], [5.213, 7.354, 9.126], [4.109, 3.113, 18.449], [4.788, 8.552, 5.381], [3.77, 0.802, 15.502], [4.6, 6.187, 10.039], [4.737, 2.256, 7.148], [9.003, 2.428, 11.589], [1.644, 3.34, 8.679], [6.424, 5.077, 6.074], [5.959, 1.256, 12.087], [6.586, 1.31, 13.558], [3.162, 2.584, 12.82], [0.882, 2.39, 15.881], [8.926, 6.031, 7.938], [8.643, 1.626, 8.876], [3.774, 10.405, 6.654], [4.016, 3.521, 11.78], [8.651, 6.159, 11.119], [4.245, 7.67, 7.885], [7.83, 5.786, 5.573], [5.324, 8.683, 10.082], [1.404, 4.589, 6.437], [3.781, 5.078, 12.103], [9.184, 8.994, 10.061], [8.938, 6.659, 6.428], [8.978, 0.225, 6.656], [5.786, 6.874, 17.424], [2.813, 1.052, 8.735], [10.19, 5.904, 10.618], [2.359, 2.272, 9.68], [1.596, 1.556, 10.906], [3.597, 6.492, 11.304], [6.406, 8.744, 12.632], [8.029, 9.513, 7.214], [2.788, 2.067, 18.918], [9.287, 1.468, 22.98], [4.039, 9.302, 21.879], [0.54, 7.863, 23.404], [5.788, 1.466, 22.981], [5.924, 0.274, 19.297], [9.287, 6.718, 22.979], [4.044, 9.87, 19.679], [2.289, 8.185, 21.587], [7.537, 9.304, 21.883], [2.288, 6.714, 22.976], [0.55, 9.71, 19.843], [0.535, 5.422, 23.346], [0.538, 4.051, 21.878], [9.314, 5.018, 15.862], [7.533, 5.424, 23.353], [2.181, 0.185, 19.172], [7.864, 1.637, 16.5], [7.539, 2.617, 23.406], [8.977, 6.623, 17.293], [5.788, 2.937, 21.591], [4.046, 4.186, 19.749], [7.539, 7.866, 23.407], [4.037, 7.863, 23.405], [7.536, 4.054, 21.881], [9.134, 9.262, 17.781], [7.41, 8.153, 17.853], [7.402, 3.142, 17.931], [0.137, 1.265, 18.264], [2.288, 2.934, 21.586], [4.036, 2.614, 23.405], [9.746, 8.176, 16.021], [7.533, 0.175, 23.355], [9.276, 0.215, 21.396], [7.695, 1.441, 19.149], [4.794, 0.118, 11.861], [0.54, 2.613, 23.404], [2.284, 0.21, 21.394], [2.213, 6.352, 15.713], [7.507, 6.799, 19.382], [2.93, 6.454, 17.534], [5.736, 5.769, 19.329], [9.402, 1.173, 13.977], [3.672, 8.015, 15.726], [3.242, 3.629, 17.149], [0.538, 9.301, 21.878], [9.287, 8.189, 21.591], [5.783, 0.214, 21.395], [0.535, 0.172, 23.348], [4.038, 4.052, 21.878], [2.285, 5.46, 21.394], [7.492, 4.258, 19.709], [2.516, 9.558, 17.574], [5.788, 6.715, 22.98], [5.782, 5.463, 21.393], [4.089, 8.227, 17.698], [9.305, 3.943, 17.784], [1.053, 7.813, 15.108], [4.038, 0.172, 23.351], [5.281, 1.905, 18.235], [5.789, 8.188, 21.592], [7.46, 9.445, 19.71], [9.276, 5.464, 21.394], [9.808, 1.216, 15.9], [9.348, 5.649, 19.225], [9.288, 2.939, 21.591], [2.288, 1.465, 22.978], [9.31, 0.1, 19.245], [4.038, 5.421, 23.35], [0.153, 9.995, 15.806], [5.814, 9.547, 17.658], [0.218, 6.986, 19.313], [5.151, 5.162, 16.015], [2.29, 9.721, 15.251], [5.859, 1.076, 15.536], [3.015, 2.796, 15.132], [9.022, 3.706, 14.051], [9.255, 6.623, 14.739], [0.613, 4.416, 19.687], [5.58, 4.235, 17.951], [7.396, 4.362, 16.099], [7.325, 7.366, 13.868], [0.722, 2.787, 12.971], [1.047, 3.252, 17.884], [5.534, 2.946, 12.016], [5.286, 3.099, 15.165], [4.233, 7.103, 19.517], [7.734, 8.51, 15.749], [6.061, 5.806, 14.258], [0.753, 5.12, 16.423], [6.833, 3.941, 13.763], [2.098, 6.219, 19.475]]}, "run_times": ["melt and quench of 2 cells with the learned potential PET-MAD, 64 runs (164 atoms): 2,050 to 5,884 s each on 4 vCPUs (AMD EPYC, Intel Xeon).", "r²SCAN relaxation in VASP, 128 runs (164 atoms): 921 to 14,231 s each on 16 vCPUs (AMD EPYC, Intel Xeon).", "HSE06 single point in VASP, 4 runs (164 atoms): 1,206 to 1,840 s each on 16 vCPUs (AMD EPYC)."]}